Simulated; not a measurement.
{"formula": "RbInAl2I8", "space_group": "P-3", "property": "orbital make-up of the electronic states", "method": {"name": "r²SCAN+rVV10, with Löwdin's projections of the states", "program": "our DFT code", "known_error": "In our tests on 61 crystals, our DFT code and VASP agreed within 0.05 eV on a centre and 1 point on a share nine times in ten, but another choice of orbitals often changes a share by 10 to 60% of itself, and typically moves a centre by 0.1 eV, or by 0.3 for an early metal's d and 0.7 for a metal's p."}, "notes": ["Our DFT code projects the states on free atoms' orbitals, made orthogonal by Löwdin's method, and our own script averages over energy, so counts and shares are approximate.", "A shell's centre is the mean energy of the middle 80% of its filled states, over all its element's atoms, and its marks are the means around their 10% and 90% points. Its count includes its share of the bonds, so a formally empty shell has one too.", "Energies are from the valence-band top, and states are counted down to −17 eV. A shell may have gaps between its marks, so its centre is a mean and needn't be a level. Weight in a distant band can pull a mark far out, and the centre too.", "The shares of the highest filled and the lowest empty state are means over any states that are degenerate with them. Those within 0.3 eV can differ, since a flatter band nearby can outweigh that state.", "The rest of the states lies in shells that aren't named, such as most elements' outer s, or in no orbital, as between the atoms. Most metals' empty p shells aren't projected on, so their neighbours' counts and shares take in part of that weight.", "These states are calculated without spin–orbit coupling, which would split I 5p, In 5p and Rb 4p.", "The remaining notes are on the crystal's structure and ground state.", "The gap of a halide in r²SCAN+rVV10 is typically 25 to 35% too narrow, by our tests."], "values": {"filled_shells": {"Rb 4p": {"electrons_per_atom": 6.0, "centre_eV": -11.03, "lower_mark_eV": -11.1, "upper_mark_eV": -11.0}, "In 5s": {"electrons_per_atom": 2.0, "centre_eV": -2.55, "lower_mark_eV": -4.8, "upper_mark_eV": -0.1}, "In 5p": {"electrons_per_atom": 1.0, "centre_eV": null, "lower_mark_eV": null, "upper_mark_eV": -1.4}, "Al 3p": {"electrons_per_atom": 1.8, "centre_eV": null, "lower_mark_eV": null, "upper_mark_eV": -2.3}, "I 5p": {"electrons_per_atom": 5.3, "centre_eV": -2.04, "lower_mark_eV": -3.9, "upper_mark_eV": -1.0}}, "shares_within_0.3_eV_of_the_valence_band_top_percent": {"I 5p": 60, "In 5s": 35, "Al 3p": 2, "the rest": 3}, "shares_within_0.3_eV_of_the_conduction_band_bottom_percent": {"In 5p": 35, "I 5p": 23, "Al 3p": 3, "the rest": 39}, "shares_of_the_highest_filled_state_percent": {"I 5p": 62, "In 5s": 35, "the rest": 3}, "shares_of_the_lowest_empty_state_percent": {"In 5p": 37, "I 5p": 21, "Al 3p": 4, "the rest": 38}}, "structure": {"cell": {"a": 7.364, "c": 11.224}, "sites": [["Rb", "1a", 0, 0, 0], ["In", "1b", 0, 0, 0.5], ["Al", "2d", "1/3", "2/3", 0.2291], ["I", "2d", "1/3", "2/3", 0.003], ["I", "6g", -0.0035, 0.3471, 0.3008]], "relaxed_in": "r²SCAN+rVV10", "starting_structure": "a calculated one from the Alexandria database"}, "ground_state": {"method": "r²SCAN+rVV10", "program": "our DFT code", "energy_above_hull_meV_per_atom": 29, "magnetic_order": "none"}, "notes_on_the_results": {"notes": ["Part of In 5p lies far down, among the s bands, which pull its lower mark down to −12.4 eV, and can pull its centre too, which comes out at −3.84 eV, so neither is given as a value.", "Part of Al 3p lies far down, among the s bands, which pull its lower mark down to −12.3 eV, and can pull its centre too, which comes out at −5.80 eV, so neither is given as a value.", "The highest energy at which Rb 4p holds most of the states is −11.01 eV, and the next band begins 5.40 eV above that."]}, "run_times": {"this_property": ["Our DFT code, r²SCAN+rVV10 single point with density of states (12 atoms, 48 k-points, 405-point k-mesh for the density of states): 31 s on 16 vCPUs (Intel Xeon)."]}}